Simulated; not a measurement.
{"formula": "Fe4Pd5", "space_group": "P6_3/mcm", "property": "magnetocrystalline anisotropy and orbital moments", "method": {"name": "r²SCAN with spin–orbit coupling, in the projected form, by second variation, summed by tetrahedra, without the spins' canting", "program": "dft", "known_error": "On 20 ferromagnetic metals in our tests, given their measured structures and orders, it had the measured easy direction for 16 and the anisotropy constant within a factor of two for 10, but another order can reverse its sign. r²SCAN has no unique form for spins that can tilt. On 60 random magnets with small cells, in the DFT code but with smearing, older PAW data and coarser k-meshes, the spin–orbit part in its multicollinear form, which we trust less, differed from the projected form's by a median of 21%, and had the other sign for 6."}, "notes": ["The anisotropy is for 0 K, and includes the dipolar energy. We haven't tested the orbital moments against measurements.", "An element's sites are numbered as they come in the structure.", "The remaining notes are on the crystal's structure and ground state.", "r²SCAN puts the magnetic metals Cr, Fe and Co too low in energy beside many of their compounds, so one that has been made can seem unstable, most of all where that element is among its competing phases.", "r²SCAN can give a metal moments that are too large, or that the real one lacks, and can choose the wrong order."], "caution": "The crystal's structure or ground state is in some doubt; see the notes after the results.", "structure": {"cell": {"a": 7.493, "c": 5.222}, "sites": [["Fe", "2b", 0, 0, 0], ["Fe", "6g", 0.3361, 0, 0.25], ["Pd", "4d", "1/3", "2/3", 0], ["Pd", "6g", 0.6751, 0, 0.25]], "relaxed_in": "r²SCAN", "starting_structure": "a calculated one from the Alexandria database"}, "values": {"anisotropy_constant_MJ_per_m3": -0.36, "anisotropy_energy_meV_per_magnetic_atom": -0.072, "easy_plane_at_right_angles_to": "c", "direction_is_clear_of_the_k_point_error": true, "field_that_turns_it_out_of_the_plane_T": 0.69, "spin_magnetisation_T": 1.32, "orbital_moments_μB": {"spins along c": {"Fe1": 0.069, "Fe2": 0.05, "Pd1": 0.029, "Pd2": 0.035}, "spins along a": {"Fe1": 0.072, "Fe2": 0.062, "Pd1": 0.028, "Pd2": 0.035}}}, "ground_state": {"method": "r²SCAN", "program": "dft", "energy_above_hull_meV_per_atom": 75, "magnetic_order": "ferromagnetic"}, "notes_on_the_results": {"notes": ["Spin–orbit coupling is added to the collinear state by second variation. In r²SCAN the spin moments within atomic spheres are Fe1 3.23, Fe2 3.32, Pd1 0.27, Pd2 0.36 μB. The magnetic atoms are taken to be those of Fe1 and Fe2.", "The spins lie in the plane at right angles to c. Along c they cost 0.072 meV per magnetic atom more, so K = −0.362 MJ/m³, to within about 0.056 from the k-points and how they are summed.", "In meV per magnetic atom, the energy along a less that along c is made of −0.062 from spin–orbit coupling in second variation with smearing, −0.022 from removing the smearing and +0.012 from the dipolar fields between the atoms (without a sample's shape). Half the change in each element's spin–orbit energy is Fe −0.128, Pd +0.057. That splits what two elements cause together equally between them, and would add up to the first part if second order were exact.", "Orbital moments are means over a site's atoms, projected on orthogonalised (Löwdin) atomic orbitals, in second variation, and positive where parallel to the atom's spin.", "As a magnet it has no easy axis, and so no magnetic hardness.", "The dipolar part is summed over the spin density of the run without spin–orbit coupling. It leaves out each atom's field on itself, taking an atom to be all the points that lie nearest to it. With touching spheres as the atoms, it would be +0.013 meV per magnetic atom, in place of +0.012.", "In its projected form, r²SCAN sees the spin density only along the direction that is being tested, so a tilt of the spins away from that direction has no exchange field. Symmetry lets the spins cant when they lie along some of these directions. The projected form leaves out the energy of that canting, which can exceed the whole anisotropy, and reverse its sign.", "The finest k-mesh has 1,400 points. The directions' energies are summed on it by tetrahedra, which have no smearing but converge more slowly with the k-mesh. The density, the spin and orbital moments and the elements' shares have a Gaussian smearing of 0.1 eV. The PAW data and the cutoff, of 561 eV, are the defaults of the DFT code.", "The remaining notes are on the crystal's structure and ground state.", "Another structure of this formula, one from Alexandria in space group I4/mmm, lies 32 meV per atom below the crystal."]}, "run_times": {"this_property": ["r²SCAN single point (18 atoms, 175 k-points, spin-polarised): 76 s on 4 vCPUs (Intel Xeon).", "NumPy and SciPy, dipolar sum over the spin density: 25 s on 4 vCPUs (Intel Xeon).", "r²SCAN single point with force-theorem magnetic anisotropy, continued from the converged state (18 atoms, 175 k-points, 1,400-point k-mesh for the non-self-consistent bands, spin-polarised): 12 min on 4 vCPUs (Intel Xeon).", "Together these used 55 vCPU-minutes."]}}